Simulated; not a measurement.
{"formula": "Ag2MgSiS4", "space_group": "I-4", "property": "point defect", "of": {"defect": "Si vacancy"}, "method": {"name": "r²SCAN supercell at one k-point, searched from several starting structures in PBEsol, corrected for its size, and set against HSE06's band edges", "program": "VASP 6.6.1, with our DFT code for the band edges and the permittivity, and pydefect 0.10.1 for the correction", "known_error": "This sort of defect wasn't checked systematically, but donors' levels deeper than 0.1 eV were 0.4 eV from measured ones on average, and anion vacancies' 0.6 eV, and localised holes were up to 0.8 eV too deep; formation energies were 0.5 eV off for Schottky and Frenkel pairs, nearly all in halides, and a like calculation of neutral oxygen vacancies was 0.8 eV off."}, "notes": ["Charges from +2 to −4 were calculated, in a supercell of 48 atoms whose images lie 10.5 Å apart. There, at one mean-value k-point, away from Γ, VASP relaxed 49 defect structures with PBEsol, and then, with r²SCAN, the best at each charge that the defect held. A relaxation stops, often at its first step in the second functional, once it is predicted to gain under 4 meV more in the first or 8 meV in the second, and that gain is counted. One that runs out of steps may have up to 50 meV left. The size correction (after Kumagai and Oba) uses a static permittivity of 7.3 to 7.9 by axis.", "The remaining notes are on the crystal's structure and ground state.", "r²SCAN puts Cu's and Ag's filled d levels too high, so such a compound's gap is typically 0.6 to 1.1 eV too narrow, and can close."], "caution": "Some of these results are doubtful; see the notes after them.", "structure": {"cell": {"a": 5.714, "c": 10.617}, "sites": [["Ag", "2a", 0, 0, 0], ["Ag", "2c", 0, 0.5, 0.25], ["Mg", "2b", 0, 0, 0.5], ["Si", "2d", 0, 0.5, 0.75], ["S", "8g", 0.2088, 0.276, 0.6348]], "relaxed_in": "r²SCAN", "starting_structure": "a calculated one from the Alexandria database"}, "values": {"host_band_gap_eV": 2.93, "stable_charges": [2, 1, 0, -2, -3, -4], "further_charges_may_be_stable": true, "transition_levels": [{"charges": "+2/+1", "above_valence_band_eV": 0.8, "below_conduction_band_eV": 2.13}, {"charges": "+1/0", "above_valence_band_eV": 0.94, "below_conduction_band_eV": 1.99}, {"charges": "0/-2", "above_valence_band_eV": 1.17, "below_conduction_band_eV": 1.76}, {"charges": "-2/-3", "above_valence_band_eV": null, "below_conduction_band_eV": null}, {"charges": "-3/-4", "above_valence_band_eV": 2.54, "below_conduction_band_eV": 0.39, "kind": "hole localised at the defect"}], "formation_energy_with_fermi_level_at_valence_band_top_eV": {"+2": 1.22, "+1": 2.02, "0": 2.96, "-2": 5.3, "-3": 7.21, "-4": 9.75}, "formation_energy_with_fermi_level_in_mid_gap_eV": 2.37, "growth_for_these_energies": {"favours_the_defect": "most", "chemical_potentials_from_elements_at_0_K_eV": {"Si": -2.32}, "in_equilibrium_with": ["the phases into which the crystal would decompose, in its place", "elemental S", "solid Ag₁₀Si₃S₁₁ from the Materials Project", "solid Ag₈SiS₆ from the Materials Project"]}, "opposite_growth": {"chemical_potentials_from_elements_at_0_K_eV": {"Si": -1.27}, "in_equilibrium_with": ["the phases into which the crystal would decompose, in its place", "elemental Ag", "solid Ag₁₀Si₃S₁₁ from the Materials Project", "solid Ag₈SiS₆ from the Materials Project"], "adds_to_formation_energy_eV": 1.06}, "unpaired_electrons": {"+2": 0, "+1": 1, "0": 0, "-2": 0, "-3": 1, "-4": 0}}, "ground_state": {"method": "r²SCAN", "program": "our DFT code", "energy_above_hull_meV_per_atom": 6, "magnetic_order": "none"}, "notes_on_the_results": {"notes": ["Aligned by the mean electrostatic potential, HSE06's valence-band top lies 0.53 eV below r²SCAN's, and its conduction-band bottom 0.16 eV above r²SCAN's, whose gap is 2.24 eV with the supercell's settings. Unless it is said below, a deep level stays put while those edges move, so its depth changes by that edge's shift.", "The level (0/−2) takes more than one electron at once, but there the charge −1 lies 0.08 eV higher, so near that a negative U isn't shown. The level (−2/−3) isn't settled, since if the localised hole comes out too deep, it comes out too near the valence band. The crossing (−2/−4) doesn't depend on that, and lies 2.22 eV above the valence-band top. At the level (−3/−4) the hole is localised on a single S (one with 2 Ag and 1 Mg neighbours). Its energy is taken from the orbital that it empties, in the distorted cell with that orbital filled, since r²SCAN would spread it out, and moves with the valence-band top from r²SCAN to HSE06.", "At a charge of −4, one Mg atom nearby moves 3.8 Å, into the empty site, and then has 4 S at 2.33 to 2.42 Å. At a charge of −2, one Mg atom nearby moves 3.7 Å, into the empty site, and then has 4 S at 2.31 to 2.57 Å, and two S have formed a bond of 2.14 Å. At a charge of 0, its 4 nearest S (at first 2.14 Å away) move by 0.1 to 0.5 Å inwards, and 4 atoms have between them formed 2 S–S bonds of 2.09 to 2.15 Å. At a charge of +1, with one unpaired electron and 73% of the atoms' spin on two S, one S atom nearby moves 2.0 Å, into the empty site, and then has 2 S at 2.07 Å. At a charge of +2, one S atom nearby moves 2.1 Å, into the empty site, and then has 3 S at 2.09 Å. At a charge of −3 the defect has the localised hole. 57% of its orbital is on one S, with 22% in all on two Ag nearby. The S's bond to Mg, of 2.33 Å, lengthens by 0.09 Å, and its 2 bonds to Ag, of 2.39 Å, lengthen by 0.04 Å. The S moves 0.33 Å relative to those neighbours.", "These energies put the crystal 6 meV per atom above its competing phases of other formulas, which is within the functional's error, so it is taken as level with them, which narrows the chemical potentials' range or fixes them.", "At a charge of 0 the defect can capture an electron from the conduction-band bottom, which frees 1.68 eV. Its luminescence isn't settled, since its level (0/−1) turns on whether one of its orbitals moves with a band edge, which is in doubt, so these numbers are only for information. The atoms then rearrange, by 24.7 amu^½ Å in mass-weighted distance, and give 1.39 eV to phonons, so the emission peaks at 0.28 eV. Of that relaxation, 0.16 eV is the correction for the cell's size, mostly for the ions' polarisation beyond it. The motion and its forces are only those within the cell. An atom moves by 1.5 Å or more, so that distance is too long if a like site lies nearer. By the forces that set off that motion, the phonons' mean energy is 23 meV, and so the Huang–Rhys factor is 62. That makes the band 0.42 eV wide at half its height in the cold, and 0.65 eV at 300 K. The two states' parabolas cross 0.01 eV up, which is the classical barrier to capture without light. Any error in HSE06's gap passes into these energies. This capture is at the level (0/−1), 1.25 eV above the valence-band top and 1.68 eV below the conduction-band bottom. That isn't among the levels above, since the state at a charge of −1 misses being stable by 0.08 eV where it comes nearest. In that state, with one unpaired electron and 52% of the atoms' spin on five S and two Ag, one Mg atom nearby moves 2.6 Å towards the site, and then has 3 S at 2.40 to 2.47 Å, and two S have formed a bond of 2.09 Å.", "At a charge of +2, 0, −1 and −2 at least one starting structure didn't settle, or rearranged the whole cell, and is left out. At a charge of −2 or above, the vacancy's holes can bond the anions around it in many ways. So further starting structures brought those anions together, or moved one towards the empty site. The most promising new structures, if any, were also relaxed in r²SCAN, and count where it finds them clearly lower. A still lower one isn't ruled out.", "With the Fermi level at the conduction-band bottom, Mg on Si's site and a distant vacancy of Mg together cost 1.7 eV less, so there this vacancy may turn into such a pair.", "These numbers aren't settled, and are only for information. With the Fermi level at the valence-band top, the formation energy came out at 4.21 eV at a charge of −1. Counted from the valence-band top, the runs put the level (−2/−3) at 1.91 eV.", "With the Fermi level less than 0.53 eV below the conduction-band bottom its energy is below zero, so it would form until it had pushed the Fermi level back.", "The size correction reaches 4.2 eV, so the energy at a charge of −4 is less sure. The charge +1 is stable by only 0.07 eV, which is within this method's error, so it may not be stable at all. At a charge of −4 and −2 it has in effect become Mg on Si's site beside a vacancy of Mg. At a charge of +2 it has in effect become S on Si's site beside a vacancy of S. No barrier to that change was calculated, so a plain vacancy may persist, with other levels. Only the nearest neighbours are listed, so longer bonds may be left out. HSE06 often makes so wide a gap too narrow, by a few tenths of an eV or, in the widest, by over 2 eV, so levels may lie further from one edge or both than is given, and one just inside the true gap may be missed. The edges' error also passes into the formation energies of charged states, and of those with a shallow or localised carrier."]}, "run_times": {"this_property": ["Our DFT code, r²SCAN single point (8 atoms, 4×4×4 k-mesh): 7 s on 4 vCPUs (Intel Xeon).", "Our DFT code, HSE06 single point with band energies (8 atoms, 4×4×4 k-mesh, bands at 1 k-point): 26 s on 16 vCPUs (Intel Xeon).", "Our DFT code, r²SCAN single point with band energies (8 atoms, 5×5×5 k-mesh, bands at 4 k-points): 6 s on 4 vCPUs (Intel Xeon).", "Our DFT code, r²SCAN DFPT Γ-point phonons, permittivity and Born charges with their ground state (8 atoms, 5×5×5 k-mesh, further k-points of its own for the field's response): 38 s on 16 vCPUs (Intel Xeon).", "pydefect, finite-size charge corrections, 54 runs: 2 to 5 s each on 4 vCPUs (AMD EPYC), summing to 2.6 min.", "Its runs, timed or not, include those on the perfect crystal, and any on an element, but not those behind its hull of competing phases."]}}